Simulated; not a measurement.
{"formula": "Cu2GeTe3", "space_group": "P1", "property": "Bader charges", "method": {"name": "r²SCAN+rVV10, with Bader's analysis of the density", "program": "our DFT code", "known_error": "In our tests on over 100 crystals, our DFT code's and VASP's mean charges of an element differed by 0.01 e in the median, and by about 0.3 e at most, in perchlorates, where our DFT code's match a calculation with all the electrons."}, "notes": ["Sites are numbered by element in the order of the structure's list, and are given only where an element's atoms differ by 0.05 e or more.", "A Bader charge is not an oxidation state: in a salt it's usually smaller, and in an alloy it also counts how the atoms share the space.", "Our own script averages the atoms' charges, and gives any maximum of the density on a bond between two like atoms of a non-metal or metalloid to those atoms.", "Electrons between the atoms, as in an electride, count as an atom's unless the density has a maximum there.", "The values leave out spin–orbit coupling."], "caution": "The crystal's structure or ground state is in some doubt; see the notes after the results.", "values": {"mean_charges_e": {"Cu": 0.19, "Ge": 0.4, "Te": -0.26}, "charges_of_unlike_sites_e": {"Te1": -0.21, "Te2": -0.27, "Te3": -0.3, "Te4": -0.28, "Te5": -0.28, "Te6": -0.23, "Te7": -0.21, "Te8": -0.3, "Te9": -0.2, "Te10": -0.29, "Te11": -0.28, "Te12": -0.29}, "mean_basin_volumes_Å3": {"Cu": 16.7, "Ge": 21.6, "Te": 34.5}}, "structure": {"cell": {"a": 7.29, "b": 8.437, "c": 11.132, "alpha": 112.25, "beta": 90.12, "gamma": 89.92}, "sites": [["Cu", "1a", 0, 0, 0], ["Cu", "1a", 0.0096, 0.5014, 0.0035], ["Cu", "1a", 0.1671, 0.9227, 0.3445], ["Cu", "1a", 0.3365, 0.3382, 0.6748], ["Cu", "1a", 0.3414, 0.8427, 0.6772], ["Cu", "1a", 0.5106, 0.2499, 0.0023], ["Cu", "1a", 0.6838, 0.6739, 0.3447], ["Cu", "1a", 0.8448, 0.5922, 0.6729], ["Ge", "1a", 0.1659, 0.4344, 0.3516], ["Ge", "1a", 0.5085, 0.7512, 0.9958], ["Ge", "1a", 0.6726, 0.1714, 0.3436], ["Ge", "1a", 0.8487, 0.078, 0.6743], ["Te", "1a", 0.0135, 0.1187, 0.2467], ["Te", "1a", 0.1799, 0.5561, 0.6042], ["Te", "1a", 0.186, 0.0463, 0.5909], ["Te", "1a", 0.3307, 0.9697, 0.9229], ["Te", "1a", 0.337, 0.4556, 0.922], ["Te", "1a", 0.4988, 0.8673, 0.259], ["Te", "1a", 0.5102, 0.3889, 0.251], ["Te", "1a", 0.6658, 0.7907, 0.5899], ["Te", "1a", 0.6693, 0.3093, 0.6027], ["Te", "1a", 0.8439, 0.2172, 0.928], ["Te", "1a", 0.8517, 0.7086, 0.9217], ["Te", "1a", 1.0047, 0.6322, 0.2495]], "relaxed_in": "r²SCAN+rVV10", "starting_structure": "a calculated one from the Materials Project"}, "ground_state": {"method": "r²SCAN+rVV10", "program": "our DFT code", "energy_above_hull_meV_per_atom": 25, "magnetic_order": "none"}, "notes_on_the_results": {"notes": ["The remaining notes are on the crystal's structure and ground state.", "Another structure of this formula, one from the Materials Project in space group Imm2, lies 10 meV per atom below the crystal."]}, "run_times": {"this_property": ["Our DFT code, r²SCAN+rVV10 single point with Bader charges (24 atoms, 160 k-points): 5.2 min on 16 vCPUs (Intel Xeon)."]}}